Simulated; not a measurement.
{"formula": "C11H17CdCl2N3", "space_group": "P-1", "property": "spin–orbit splittings at the band edges", "method": {"name": "r²SCAN with spin–orbit coupling", "program": "dft", "known_error": "In our tests on 11 semiconductors with no atom heavier than tellurium, r²SCAN's split-off energies were typically 5% under the measured ones (in Carrier and Wei, arXiv:cond-mat/0403409), while its gaps are usually too narrow, and its spin splittings have had only one test against measurement (Sakano et al., arXiv:1205.3005)."}, "notes": ["The bands, and so the gap, were made self-consistent with spin–orbit coupling, with no atom moved.", "The crystal has an inversion, which with time reversal keeps every level twofold, so no band's spins are split.", "Coordinates of k are in the reciprocal axes of the conventional cell.", "The remaining notes are on the crystal's structure and ground state.", "In a crystal of molecules, the gap in r²SCAN+rVV10 was typically 35 to 45% narrower than by G₀W₀ in our tests."], "structure": {"cell": {"a": 7.521, "b": 8.781, "c": 11.745, "alpha": 98.36, "beta": 104.83, "gamma": 110.72}, "sites": [["N", "2i", 0.0483, 0.4179, 0.3204], ["N", "2i", 0.0463, 0.7116, 0.2731], ["N", "2i", 0.3353, 0.7726, 0.1109], ["H", "2i", -0.0204, 0.8173, 0.0635], ["H", "2i", 0.0754, 0.108, 0.7353], ["H", "2i", 0.0547, 0.6428, 0.9693], ["H", "2i", 0.0653, 0.9263, 0.5736], ["H", "2i", 0.0925, 0.0327, 0.138], ["H", "2i", 0.1821, 0.2518, 0.34], ["H", "2i", 0.212, 0.3394, 0.6788], ["H", "2i", 0.1877, 0.9691, 0.3389], ["H", "2i", 0.2592, 0.7515, 0.921], ["H", "2i", 0.2407, 0.5622, 0.9649], ["H", "2i", 0.3446, 0.8482, 0.5515], ["H", "2i", 0.3642, 0.5913, 0.6129], ["H", "2i", 0.3465, 1.0028, 0.075], ["H", "2i", 0.3618, 0.1147, 0.7793], ["H", "2i", 0.4029, 0.1028, 0.9336], ["H", "2i", 0.4201, 1.0055, 0.2301], ["H", "2i", 0.4274, 0.2973, 0.8978], ["Cd", "2i", 0.2859, 0.6069, 0.2539], ["C", "2i", 0.0582, 0.281, 0.3517], ["C", "2i", 0.0952, 0.3789, 0.6935], ["C", "2i", 0.0608, 0.8768, 0.2599], ["C", "2i", 0.0799, 0.8177, 0.601], ["C", "2i", 0.1, 0.5374, 0.6659], ["C", "2i", 0.1002, 0.9116, 0.1435], ["C", "2i", 0.2145, 0.6763, 0.9841], ["C", "2i", 0.2351, 0.7739, 0.5884], ["C", "2i", 0.2462, 0.631, 0.6216], ["C", "2i", 0.308, 0.9307, 0.1409], ["C", "2i", 0.4509, 0.1828, 0.874], ["Cl", "2i", 0.3534, 0.379, 0.1451], ["Cl", "2i", 0.4126, 0.2099, 0.5651]], "relaxed_in": "r²SCAN+rVV10", "starting_structure": "a measured one from the Crystallography Open Database"}, "values": {"r²SCAN_gap_without_the_coupling_eV": 2.53, "r²SCAN_gap_with_the_coupling_eV": 2.53, "valence_top_at": "zone-boundary point k = (0.5, −0.5, 0)", "conduction_bottom_at": "zone-boundary point k = (−0.5, 0.5, 0.5)", "valence_spin_splitting_meV": 0, "valence_spin_splitting_coefficient_α_eV_Å": 0, "conduction_spin_splitting_meV": 0, "conduction_spin_splitting_coefficient_α_eV_Å": 0}, "ground_state": {"method": "r²SCAN+rVV10", "program": "dft", "energy_above_hull_meV_per_atom": 161, "magnetic_order": "none"}, "notes_on_the_results": {"notes": ["Without the coupling, neither edge is a threefold level that lies clear of the other bands, so no split-off energy is given.", "The remaining notes are on the crystal's structure and ground state.", "Its volume ends 6% smaller than in the measured structure from which it began. The calculation leaves out thermal and zero-point expansion."]}, "run_times": {"this_property": ["r²SCAN single point, 2 runs (68 atoms): 17 s (18 k-points) and 42 s (60 k-points) on 16 vCPUs (Intel Xeon).", "r²SCAN single point with band energies, 3 runs (68 atoms, 18 k-points): from 24 s (bands at 15 k-points) to 32 s (bands at 96 k-points) on 16 vCPUs (Intel Xeon), summing to 81 s.", "r²SCAN+SOC single point with band energies (68 atoms, 18 k-points, with a search for the band edges over many further k-points): 42 s on 16 vCPUs (Intel Xeon).", "Together these used 49 vCPU-minutes."]}}